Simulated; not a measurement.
{"material": "amorphous SiO₂/largely crystalline HfO₂ with an oxide layer of 75% Be and 25% Ca", "family": "dipole layers between amorphous silica and largely crystalline hafnia", "design": {"dopant": "Be", "codopant": "Ca", "share": 25}, "added_cations_1e14_per_cm2": {"Be": 5.44, "Ca": 1.81}, "method": "Learned potentials made this structure. NEP89 quenched the two films, and PET-MAD relaxed them, and then, with every mass set to 25 u, melted the middle of the stack at 5000 K, held it at 3200 K for 4.5 ps, cooled it to 1400 K in 9 ps and then to 100 K, and relaxed it. r²SCAN at 500 eV (PAW, Γ point, dipole correction) then relaxed it for up to 12 steps, towards 0.12 eV/Å. Atoms tagged 0 stayed where the potentials put them, and those tagged 2 moved as one body. The undoped stacks' and crystalline oxides' values were calculated beforehand in the DFT code, with the same PAW files. A threshold shift is the vacuum step of a blank, which is the same stack with a layer of HfO₂, less this stack's.", "check_against_measurements": "This method missed its check: for six elements, differences between mean shifts were 0.32 V off, where 0.25 was allowed and predicting no change gives 0.44. That supports a large change's direction, and not its size. The other quantities are unchecked. No measured shift was compared for Be. No measured shift was compared for Ca.", "limits": "There is no silicon channel, gate metal or fixed charge, and the layer was put at the interface by hand. The potentials have no explicit long-range electrostatics. PET-MAD's energies favour large dipoles more than r²SCAN's do, so it probably exaggerates differences between layers. The slab's free faces can set its gap. The melt's height is fixed by an assumed volume for each oxide, which the added thickness mostly repeats.", "note": "This is one small glass. Its step scatters from glass to glass by 0.6 to 1.2 V, depending on the layer, so only the mean of many is a prediction. A state's shares are as the DFT code divides it among the atoms, and another division would give other shares.", "zero_of_the_shifts": "The blank only adds HfO₂ to HfO₂, which should shift nothing, yet its vacuum step lies 0.26 ± 0.05 V from that of the stack with no layer, for an unknown cause. So the zero of these shifts is unsure by about that much, and those from the blank were mostly more negative than the measured ones. This layer's mean shift is negative from the blank and positive from the stack with no layer, so the calculation doesn't show which way it moves a threshold.", "threshold_shift_of_all_cells_V": {"mean": -0.222, "standard_error": 0.069, "cells": 128, "mean_from_the_stack_with_no_layer": 0.042}, "r2SCAN": {"vacuum_step_hafnia_less_silica_eV": -0.854, "slab_gap_eV": 4.314, "highest_filled_state_shares": {"O": 0.94, "Si": 0.0, "Hf": 0.05, "Be": 0.0, "Ca": 0.0}, "lowest_empty_state_shares": {"O": 0.45, "Si": 0.0, "Hf": 0.55, "Be": 0.0, "Ca": 0.0}, "threshold_shift_V": -0.121, "largest_force_left_eV_per_angstrom": 0.09, "dopants": {"Be": {"effective_coordination_number": 3.12, "oxygen_bond_angstrom": 1.576, "share_of_its_oxygens_on_Si": 0.68, "share_of_its_oxygens_on_Hf": 0.53}, "Ca": {"effective_coordination_number": 5.73, "oxygen_bond_angstrom": 2.403, "share_of_its_oxygens_on_Si": 0.54, "share_of_its_oxygens_on_Hf": 0.62}}, "Si_O_Si_bridges": 37, "oxygens_on_one_Si": 22, "O_O_bonds": 0}, "structure_from_the_learned_potentials": {"cell_angstrom": [10.5, 10.5, 28.0], "elements": "O O O O O O Si O Si Si Si O O O O O Si Si Si O O O O O O Si Si Si O O O Si O O O O Si O O O O Si O O O O Si Si O O Si Si O O Si O O O O O Si Si Si Si O O O Si O O O Si O O Hf O O Hf O Hf O O O Hf O Hf O O O O Hf O Hf Hf Hf Hf O O O O O O Hf O O O Hf O Hf O O O O Hf O O Hf Hf O O O Hf O O Hf O Hf O O O Hf Hf O O O Hf Hf O O O O Hf O O Be Be O Ca O O O O Be Be O O Be O Be Ca", "tags": "1011100110110100010100100110001000010111100100001000111100111110010101012111221222212211122121112112112221111211222212122112211221112212211122211111111111111111", "positions_angstrom": [[8.245, 2.583, 10.073], [5.072, 6.774, 6.569], [4.887, 6.731, 10.08], [0.022, 3.227, 11.518], [8.784, 8.907, 11.02], [7.881, 7.636, 6.232], [1.552, 8.604, 6.574], [6.146, 8.718, 10.915], [4.826, 5.192, 9.55], [4.148, 9.952, 6.407], [7.373, 9.704, 11.168], [1.315, 5.165, 14.966], [2.979, 3.093, 6.476], [2.055, 1.732, 11.432], [3.766, 5.393, 8.299], [9.77, 1.144, 8.664], [4.413, 2.364, 6.708], [5.446, 9.927, 15.419], [8.202, 1.289, 9.068], [0.966, 6.408, 10.148], [1.189, 4.68, 8.058], [5.832, 3.13, 6.4], [9.898, 0.148, 12.581], [2.469, 7.542, 7.439], [9.342, 5.638, 5.511], [7.58, 3.954, 13.391], [3.463, 1.108, 11.749], [9.357, 4.074, 5.958], [6.7, 7.83, 8.424], [0.802, 9.751, 7.438], [7.996, 2.44, 13.783], [0.252, 5.694, 8.919], [4.373, 0.968, 5.86], [9.897, 6.681, 7.919], [2.63, 5.498, 5.976], [8.293, 4.408, 11.97], [3.447, 0.871, 8.861], [4.489, 2.217, 12.384], [0.552, 9.965, 10.122], [4.362, 4.347, 10.879], [6.303, 4.735, 9.063], [7.42, 2.819, 6.68], [1.883, 1.278, 8.678], [0.221, 7.191, 16.442], [0.444, 3.66, 5.87], [4.423, 2.023, 8.296], [1.805, 4.212, 6.601], [0.62, 0.262, 8.677], [7.058, 10.03, 15.16], [3.784, 10.035, 8.0], [9.432, 7.019, 6.378], [6.34, 7.835, 6.846], [2.243, 0.262, 16.648], [9.387, 4.863, 9.674], [6.301, 7.448, 9.943], [6.716, 8.414, 18.682], [8.34, 2.939, 5.272], [7.462, 1.465, 7.613], [0.349, 3.3, 16.633], [3.976, 0.497, 10.347], [4.546, 3.84, 12.424], [2.238, 3.909, 14.507], [5.314, 4.922, 18.177], [3.541, 6.37, 7.024], [8.438, 3.956, 7.356], [7.38, 0.243, 9.945], [2.795, 9.296, 5.702], [9.207, 3.644, 10.817], [5.598, 9.187, 6.282], [7.222, 10.077, 12.734], [0.24, 7.899, 5.835], [10.268, 9.507, 11.474], [7.783, 3.121, 20.71], [3.84, 0.983, 19.022], [3.654, 7.506, 17.397], [2.737, 7.592, 15.512], [7.783, 10.122, 20.711], [3.944, 1.367, 21.208], [3.361, 4.412, 13.393], [1.279, 6.616, 22.303], [7.827, 1.369, 22.668], [10.311, 6.618, 20.909], [10.31, 3.118, 20.911], [7.19, 2.802, 18.588], [2.574, 4.867, 22.679], [1.28, 3.116, 22.303], [0.401, 8.148, 12.064], [5.139, 8.781, 14.232], [6.518, 1.031, 18.189], [7.826, 4.869, 22.666], [6.534, 3.116, 22.297], [4.023, 4.912, 19.14], [9.197, 4.868, 21.195], [10.049, 1.641, 17.483], [8.56, 0.586, 14.053], [5.542, 9.974, 18.741], [0.133, 1.367, 22.723], [2.189, 6.01, 17.496], [7.633, 7.534, 13.898], [5.387, 1.366, 22.728], [5.994, 4.206, 13.128], [4.619, 0.768, 15.184], [1.28, 10.116, 22.303], [0.132, 4.868, 22.725], [2.533, 6.62, 20.721], [6.821, 5.024, 18.858], [9.509, 4.698, 16.431], [9.713, 5.356, 18.397], [0.7, 9.257, 16.256], [10.309, 10.116, 20.912], [0.044, 10.205, 17.883], [1.766, 8.512, 18.023], [5.058, 10.117, 20.916], [6.533, 6.616, 22.296], [2.574, 1.37, 22.68], [5.386, 8.366, 22.728], [3.11, 8.555, 13.662], [9.197, 1.367, 21.196], [8.924, 1.698, 19.083], [2.532, 3.121, 20.72], [7.784, 6.621, 20.71], [7.803, 6.864, 18.47], [8.345, 3.177, 16.99], [2.574, 8.369, 22.677], [3.946, 8.366, 21.206], [9.446, 7.955, 19.02], [0.618, 6.855, 18.584], [5.386, 4.867, 22.728], [7.826, 8.368, 22.665], [2.962, 3.006, 15.669], [2.02, 0.039, 18.735], [2.7, 1.076, 14.877], [0.132, 8.366, 22.725], [5.058, 3.117, 20.916], [5.399, 3.414, 17.616], [6.534, 10.116, 22.298], [9.197, 8.367, 21.195], [3.999, 8.546, 19.114], [2.786, 7.409, 12.201], [8.046, 6.422, 16.516], [5.058, 6.616, 20.914], [3.944, 4.866, 21.207], [2.532, 10.123, 20.721], [4.928, 9.269, 16.825], [7.774, 6.486, 14.997], [6.782, 8.822, 13.843], [9.803, 0.389, 15.601], [8.937, 6.782, 12.172], [5.16, 6.222, 17.218], [8.25, 4.974, 14.51], [7.55, 6.53, 10.408], [3.352, 0.006, 12.945], [1.093, 2.487, 12.249], [7.655, 5.293, 9.491], [1.179, 1.801, 18.689], [1.602, 9.736, 14.479], [1.521, 7.254, 11.342], [1.471, 2.602, 13.79], [1.62, 6.384, 15.94], [2.925, 3.148, 18.066]]}, "structure_after_r2SCAN": {"cell_angstrom": [10.5, 10.5, 28.0], "elements": "O O O O O O Si O Si Si Si O O O O O Si Si Si O O O O O O Si Si Si O O O Si O O O O Si O O O O Si O O O O Si Si O O Si Si O O Si O O O O O Si Si Si Si O O O Si O O O Si O O Hf O O Hf O Hf O O O Hf O Hf O O O O Hf O Hf Hf Hf Hf O O O O O O Hf O O O Hf O Hf O O O O Hf O O Hf Hf O O O Hf O O Hf O Hf O O O Hf Hf O O O Hf Hf O O O O Hf O O Be Be O Ca O O O O Be Be O O Be O Be Ca", "tags": "1011100110110100010100100110001000010111100100001000111100111110010101012111221222212211122121112112112221111211222212122112211221112212211122211111111111111111", "positions_angstrom": [[8.212, 2.579, 10.054], [5.072, 6.774, 6.569], [4.928, 6.684, 10.079], [0.07, 3.165, 11.367], [8.841, 8.887, 10.936], [7.881, 7.636, 6.232], [1.552, 8.604, 6.574], [6.199, 8.673, 10.912], [4.861, 5.165, 9.504], [4.148, 9.952, 6.407], [7.425, 9.67, 11.106], [1.348, 5.206, 14.809], [2.979, 3.093, 6.476], [2.181, 1.773, 11.358], [3.766, 5.393, 8.299], [9.77, 1.144, 8.664], [4.413, 2.364, 6.708], [5.554, 9.968, 15.241], [8.202, 1.289, 9.068], [0.928, 6.405, 10.164], [1.189, 4.68, 8.058], [5.832, 3.13, 6.4], [9.938, 0.182, 12.472], [2.469, 7.542, 7.439], [9.342, 5.638, 5.511], [7.638, 3.989, 13.293], [3.582, 1.14, 11.682], [9.357, 4.074, 5.958], [6.7, 7.83, 8.424], [0.802, 9.751, 7.438], [8.028, 2.472, 13.669], [0.252, 5.694, 8.919], [4.373, 0.968, 5.86], [9.897, 6.681, 7.919], [2.63, 5.498, 5.976], [8.354, 4.408, 11.87], [3.447, 0.871, 8.861], [4.583, 2.236, 12.367], [0.612, 9.932, 10.088], [4.418, 4.28, 10.796], [6.329, 4.725, 8.978], [7.42, 2.819, 6.68], [1.883, 1.278, 8.678], [0.349, 7.233, 16.23], [0.444, 3.66, 5.87], [4.423, 2.023, 8.296], [1.805, 4.212, 6.601], [0.62, 0.262, 8.677], [7.176, 10.029, 15.051], [3.784, 10.035, 8.0], [9.432, 7.019, 6.378], [6.34, 7.835, 6.846], [2.392, 0.276, 16.405], [9.406, 4.832, 9.602], [6.33, 7.41, 9.936], [6.858, 8.486, 18.404], [8.34, 2.939, 5.272], [7.462, 1.465, 7.613], [0.554, 3.387, 16.506], [4.073, 0.49, 10.3], [4.616, 3.863, 12.358], [2.279, 3.94, 14.363], [5.482, 4.999, 17.855], [3.541, 6.37, 7.024], [8.438, 3.956, 7.356], [7.391, 0.203, 9.887], [2.795, 9.296, 5.702], [9.238, 3.618, 10.739], [5.598, 9.187, 6.282], [7.292, 10.103, 12.644], [0.24, 7.899, 5.835], [10.308, 9.498, 11.431], [7.948, 3.22, 20.428], [4.015, 1.068, 18.752], [3.795, 7.515, 17.202], [2.852, 7.602, 15.328], [7.947, 10.222, 20.429], [4.109, 1.467, 20.925], [3.401, 4.461, 13.259], [1.443, 6.716, 22.02], [7.991, 1.469, 22.386], [10.475, 6.718, 20.627], [10.474, 3.218, 20.629], [7.352, 2.888, 18.29], [2.738, 4.966, 22.397], [1.444, 3.216, 22.021], [0.44, 8.153, 12.045], [5.263, 8.817, 14.062], [6.69, 1.106, 17.873], [7.991, 4.968, 22.384], [6.698, 3.215, 22.015], [4.207, 5.056, 18.844], [9.361, 4.967, 20.913], [10.222, 1.702, 17.259], [8.613, 0.632, 13.947], [5.707, 10.073, 18.481], [0.297, 1.466, 22.441], [2.293, 6.034, 17.29], [7.756, 7.565, 13.73], [5.551, 1.465, 22.446], [6.056, 4.274, 13.041], [4.763, 0.826, 15.006], [1.444, 10.215, 22.021], [0.297, 4.967, 22.443], [2.697, 6.72, 20.439], [6.97, 5.109, 18.56], [9.738, 4.796, 16.232], [9.867, 5.422, 18.22], [0.814, 9.281, 16.049], [10.474, 10.216, 20.63], [0.217, 10.267, 17.665], [1.911, 8.543, 17.817], [5.222, 10.216, 20.634], [6.698, 6.715, 22.014], [2.738, 1.47, 22.398], [5.55, 8.465, 22.446], [3.223, 8.564, 13.515], [9.361, 1.467, 20.913], [9.067, 1.771, 18.822], [2.696, 3.221, 20.438], [7.948, 6.72, 20.428], [7.972, 6.956, 18.228], [8.533, 3.269, 16.725], [2.739, 8.468, 22.395], [4.11, 8.466, 20.924], [9.616, 8.053, 18.75], [0.78, 6.914, 18.431], [5.551, 4.966, 22.446], [7.99, 8.468, 22.383], [3.072, 3.043, 15.474], [2.197, 0.093, 18.472], [2.844, 1.113, 14.682], [0.296, 8.465, 22.443], [5.222, 3.216, 20.634], [5.549, 3.482, 17.335], [6.698, 10.215, 22.015], [9.362, 8.466, 20.913], [4.158, 8.62, 18.863], [2.858, 7.442, 12.049], [8.236, 6.485, 16.307], [5.222, 6.715, 20.632], [4.109, 4.966, 20.925], [2.696, 10.222, 20.439], [5.009, 9.308, 16.622], [7.912, 6.516, 14.82], [6.894, 8.83, 13.717], [9.928, 0.448, 15.411], [9.044, 6.745, 12.043], [5.299, 6.26, 16.85], [8.376, 5.024, 14.335], [7.59, 6.491, 10.348], [3.484, 0.019, 12.838], [1.155, 2.489, 12.134], [7.682, 5.266, 9.418], [1.345, 1.84, 18.479], [1.703, 9.748, 14.273], [1.548, 7.278, 11.297], [1.489, 2.653, 13.663], [1.729, 6.441, 15.769], [3.031, 3.259, 17.849]]}, "run_times": ["melt and quench of 2 cells with the learned potential PET-MAD, 64 runs (160 atoms): 3,147 to 11,234 s each on 4 vCPUs (AMD EPYC, Intel Xeon).", "r²SCAN relaxation, 128 runs (160 atoms): 100 to 1,109 s each on 16 vCPUs (AMD EPYC, Intel Xeon).", "HSE06 single point, 4 runs (160 atoms): 388 to 697 s each on 16 vCPUs (AMD EPYC, Intel Xeon)."]}